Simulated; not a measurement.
{"material": "amorphous Hf₁O₁.₂₂N₀.₅₂ on monolayer WSe₂", "family": "amorphous insulators on monolayer channels", "design": {"channel": "WSe2", "host": "Hf", "guest": null, "share": 0.1, "nitrogen": 0.3}, "what": "one periodic stack of amorphous Hf₁O₁.₂₂N₀.₅₂ and monolayer WSe₂, with two interfaces", "formula": "Hf44W12H8N24O56Se24", "method": "A stack is periodic, with one perfect trigonal prismatic sheet of 12 formula units between the two faces of a film of the insulator. The film was melted and quenched alone by the learned potential PET-MAD, with every mass set to 25 u, and four hydrogens on each face, which extra anions balance (two H₂O in an oxide). Restraints kept it within 21 Å, the anions apart, and each hydrogen on an anion near its face. That potential, with D3's dispersion, laid the sheet on the film and set the stack's height. Then r²SCAN+rVV10 relaxed its atoms for up to about eight steps at Γ, and r²SCAN at one other k-point lined up the sheet and the film's middle by the potentials at their atoms. The insulator's edges are medians over 6 cells of the glass alone, which PET-MAD quenched and r²SCAN relaxed. They are from PBE0 with 1/ε∞ of exact exchange, in one snapshot of PET-MAD's zero-point and 300 K vibrations. The sheet is cut from the 2H crystal, as r²SCAN+rVV10 relaxes that. Its edges are the free sheet's in HSE06, each moved as spin–orbit coupling moves r²SCAN's. The code is our DFT code, but for the crystal, the spin–orbit shifts and the glass's ε∞, which are VASP's.", "check_against_measurements": {"summary": "This method failed its check, against 20 barriers for holes by photoemission on MoS₂ and WS₂ of one or more layers. A change of insulator was 1.31 eV off (root mean square), where 0.5 was allowed and predicting no change gives 1.28. The values were 1.0 eV off, and the worst, one each of TiO₂ and ZnO, 2.5 eV. Three changes of channel on silica were 0.95 eV off, against 0.57. Six conduction edges by internal photoemission were from 0.4 eV too low to 1.4 eV too high. These figures are from before hydrogen was tethered to the anions in the melt. The channel's gap, which the barrier for electrons subtracts, is unchecked, as are the density, the permittivity and the bonds.", "properties": {}}, "caveats": ["The barriers rest on the dipoles of the film's faces, which the potential and the assumed amount of hydrogen set, and the standard errors leave that out. The potential feels no long-range field, and nothing keeps a film unpolarised. So a stack's barriers are for the film's middle, between faces whose own can differ by 2 eV. An insulator that is grown on a sheet may meet it quite differently, and its screening of the sheet's gap isn't included.", "A stack has a gap if r²SCAN gives it over 0.3 eV at its one k-point. The others are averaged in, and the mean is unsound if they are the majority.", "By our own rule, a cell is partly crystallised if its cations' strongest Bragg peak is over half a perfect crystal's. Glassy ones have 0.15 to 0.4 of it, and some lie between.", "The hybrid's gaps of these glasses can miss those of real films by about 2 eV either way. Silica's is 9.9 eV against a measured 8.9 (Afanas'ev and Stesmans, 2000).", "The quick quench leaves defects in some films, such as molecules of water, or silicon with under four anions."], "this_stack": {"electron_barrier_ev": 1.044, "hole_barrier_ev": 1.502, "r2scan_gap_at_one_k_point_ev": 2.253}, "mean_of_all_stacks": {"electron_barrier_ev": 1.164, "hole_barrier_ev": 1.382, "percent_with_a_gap": 100.0}, "partly_crystallised": false, "strongest_bragg_peak_of_the_cations": 0.42, "closest_pair_across_without_hydrogen": {"atoms": "Se–O", "angstrom": 3.1}, "hydrogens_on_no_anion": 0, "oxygens_with_two_or_more_hydrogens": 0, "quench_ps": 13.8, "structure_from_learned_potential": {"lattice_angstrom": [[11.424, 0.0, 0.0], [-5.712, 9.894, 0.0], [0.0, 0.0, 24.098]], "sites_fractional": [["W", 0.1807, 0.6921, 0.0529], ["Se", 0.8464, 0.3577, 0.9838], ["Se", 0.8476, 0.3571, 0.1221], ["W", 0.3463, 0.0237, 0.0532], ["Se", 0.0133, 0.6908, 0.9845], ["Se", 0.0137, 0.6904, 0.1223], ["W", 0.1789, 0.1902, 0.0529], ["Se", 0.8463, 0.8572, 0.9847], ["Se", 0.8474, 0.8577, 0.1228], ["W", 0.3471, 0.5238, 0.0526], ["Se", 0.0124, 0.1893, 0.9837], ["Se", 0.0135, 0.1915, 0.1224], ["W", 0.5135, 0.8599, 0.0544], ["Se", 0.1804, 0.5247, 0.9837], ["Se", 0.1811, 0.5238, 0.12], ["W", 0.513, 0.3574, 0.0528], ["Se", 0.1798, 0.024, 0.9841], ["Se", 0.1802, 0.0246, 0.1222], ["W", 0.6809, 0.6913, 0.0542], ["Se", 0.3461, 0.3564, 0.9838], ["Se", 0.3461, 0.3574, 0.1212], ["W", 0.8466, 0.0243, 0.0536], ["Se", 0.5148, 0.6952, 0.9868], ["Se", 0.5125, 0.6901, 0.1226], ["W", 0.6806, 0.1906, 0.0531], ["Se", 0.3474, 0.858, 0.9842], ["Se", 0.3454, 0.8575, 0.1229], ["W", 0.8472, 0.5238, 0.0535], ["Se", 0.5133, 0.1902, 0.9843], ["Se", 0.5135, 0.1912, 0.1218], ["W", 0.0135, 0.8576, 0.0534], ["Se", 0.6814, 0.525, 0.985], ["Se", 0.6793, 0.5227, 0.1225], ["W", 0.0127, 0.356, 0.0524], ["Se", 0.6801, 0.0238, 0.9845], ["Se", 0.6811, 0.0256, 0.123], ["Hf", 0.1784, 0.758, 0.3862], ["Hf", 0.0098, 0.7187, 0.8173], ["O", 0.1809, 0.7771, 0.7615], ["O", 0.8951, 0.0111, 0.5758], ["O", 0.839, 0.9215, 0.4673], ["N", 0.4842, 0.2599, 0.6895], ["N", 0.6648, 0.8098, 0.6211], ["O", 0.1623, 0.3672, 0.8613], ["O", 0.2776, 0.7479, 0.5775], ["O", 0.4896, 0.9035, 0.4471], ["O", 0.1418, 0.1978, 0.5391], ["N", 0.3182, 0.2614, 0.8017], ["N", 0.8403, 0.4232, 0.4273], ["N", 0.2119, 0.6758, 0.4598], ["O", 0.3373, 0.4775, 0.321], ["Hf", 0.1927, 0.5911, 0.7534], ["N", 0.6568, 0.4247, 0.3395], ["N", 0.8036, 0.1637, 0.529], ["Hf", 0.8425, 0.3955, 0.8173], ["O", 0.5359, 0.9413, 0.5497], ["Hf", 0.3457, 0.432, 0.8341], ["O", 0.328, 0.2534, 0.3537], ["Hf", 0.026, 0.245, 0.6786], ["O", 0.3286, 0.4526, 0.4308], ["Hf", 0.3541, 0.6087, 0.3765], ["Hf", 0.5398, 0.3211, 0.6021], ["Hf", 0.6868, 0.7319, 0.4537], ["O", 0.6934, 0.8304, 0.7449], ["N", 0.222, 0.2737, 0.6737], ["Hf", 0.1694, 0.2898, 0.3812], ["Hf", 0.0325, 0.4738, 0.4573], ["Hf", 0.6574, 0.1942, 0.6874], ["N", 0.5203, 0.5461, 0.8774], ["O", 0.604, 0.6153, 0.2787], ["O", 0.4511, 0.3259, 0.2371], ["Hf", 0.4821, 0.4272, 0.3049], ["Hf", 0.4114, 0.4319, 0.703], ["O", 0.2922, 0.0524, 0.7486], ["Hf", 0.0215, 0.2355, 0.8119], ["Hf", 0.6768, 0.5499, 0.8387], ["N", 0.9773, 0.7011, 0.4511], ["Hf", 0.3703, 0.1305, 0.3983], ["O", 0.0142, 0.6184, 0.341], ["O", 0.8655, 0.2419, 0.8386], ["N", 0.8306, 0.7606, 0.8341], ["O", 0.0537, 0.5494, 0.8128], ["Hf", 0.8776, 0.9116, 0.7751], ["N", 0.347, 0.1342, 0.5936], ["O", 0.0156, 0.0582, 0.8342], ["Hf", 0.4907, 0.2472, 0.7807], ["O", 0.0602, 0.3688, 0.7424], ["O", 0.3253, 0.2106, 0.4671], ["O", 0.6897, 0.5588, 0.4408], ["O", 0.547, 0.1934, 0.4471], ["O", 0.1242, 0.8763, 0.8639], ["O", 0.0723, 0.502, 0.238], ["Hf", 0.0024, 0.8996, 0.4266], ["O", 0.0243, 0.7441, 0.5983], ["Hf", 0.3975, 0.9739, 0.5971], ["N", 0.8134, 0.1725, 0.6514], ["Hf", 0.1027, 0.7447, 0.5232], ["Hf", 0.5304, 0.6111, 0.5869], ["Hf", 0.7981, 0.5263, 0.5001], ["N", 0.6385, 0.3392, 0.8451], ["Hf", 0.2292, 0.0786, 0.526], ["O", 0.6919, 0.3564, 0.5415], ["O", 0.7088, 0.1042, 0.408], ["O", 0.0358, 0.8874, 0.7578], ["Hf", 0.721, 0.0094, 0.5975], ["O", 0.1351, 0.6206, 0.6782], ["Hf", 0.9559, 0.1185, 0.4997], ["O", 0.5798, 0.1506, 0.6067], ["N", 0.9742, 0.516, 0.5338], ["Hf", 0.5358, 0.9352, 0.3615], ["N", 0.0439, 0.258, 0.3177], ["O", 0.5214, 0.9437, 0.6681], ["O", 0.3845, 0.083, 0.8443], ["Hf", 0.8876, 0.8289, 0.5965], ["Hf", 0.6212, 0.0873, 0.4814], ["O", 0.9118, 0.6198, 0.7424], ["Hf", 0.2565, 0.1158, 0.6708], ["N", 0.848, 0.7836, 0.3701], ["O", 0.5023, 0.0963, 0.3484], ["Hf", 0.1895, 0.0423, 0.8191], ["O", 0.8458, 0.7164, 0.6673], ["Hf", 0.3903, 0.7506, 0.5085], ["N", 0.1979, 0.946, 0.3997], ["O", 0.0436, 0.9106, 0.5174], ["O", 0.0489, 0.3804, 0.6144], ["Hf", 0.6976, 0.2696, 0.3756], ["O", 0.065, 0.9575, 0.6495], ["O", 0.0685, 0.3193, 0.4682], ["Hf", 0.7277, 0.5161, 0.6997], ["Hf", 0.2958, 0.38, 0.507], ["O", 0.4666, 0.4166, 0.546], ["O", 0.33, 0.5134, 0.7636], ["N", 0.5847, 0.4841, 0.7628], ["Hf", 0.0521, 0.7709, 0.6855], ["N", 0.3437, 0.774, 0.348], ["O", 0.0616, 0.1084, 0.4241], ["O", 0.5546, 0.7198, 0.5093], ["O", 0.9487, 0.104, 0.74], ["O", 0.7453, 0.3506, 0.7446], ["O", 0.6627, 0.9298, 0.3062], ["N", 0.5651, 0.7298, 0.3886], ["O", 0.3944, 0.763, 0.7501], ["O", 0.816, 0.3109, 0.3113], ["O", 0.5468, 0.0952, 0.7565], ["O", 0.2718, 0.9109, 0.664], ["O", 0.8635, 0.5584, 0.861], ["Hf", 0.8543, 0.3353, 0.5829], ["N", 0.3982, 0.5954, 0.6563], ["Hf", 0.2239, 0.5639, 0.6148], ["O", 0.7651, 0.6739, 0.5414], ["Hf", 0.375, 0.9246, 0.7354], ["O", 0.7528, 0.3895, 0.6424], ["Hf", 0.5468, 0.7825, 0.693], ["Hf", 0.6921, 0.7785, 0.3232], ["O", 0.2916, 0.9348, 0.5223], ["N", 0.3199, 0.5494, 0.5449], ["N", 0.5769, 0.503, 0.6439], ["O", 0.1353, 0.4771, 0.3795], ["Hf", 0.0117, 0.4212, 0.3099], ["Hf", 0.8432, 0.5937, 0.3793], ["H", 0.3896, 0.2316, 0.2309], ["H", 0.1435, 0.5131, 0.2134], ["H", 0.6888, 0.4134, 0.3008], ["H", 0.9737, 0.1668, 0.3022], ["H", 0.8563, 0.7969, 0.8738], ["H", 0.4152, 0.0925, 0.8821], ["H", 0.5293, 0.6113, 0.9079], ["H", 0.6171, 0.3034, 0.8848]]}, "structure_after_r2scan": {"lattice_angstrom": [[11.424, 0.0, 0.0], [-5.712, 9.894, 0.0], [0.0, 0.0, 24.098]], "sites_fractional": [["W", 0.1849, 0.723, 0.05], ["Se", 0.8515, 0.3887, 0.9813], ["Se", 0.8525, 0.3886, 0.1205], ["W", 0.3501, 0.0551, 0.0505], ["Se", 0.0166, 0.721, 0.9815], ["Se", 0.019, 0.7224, 0.1202], ["W", 0.1835, 0.222, 0.0505], ["Se", 0.8514, 0.889, 0.9811], ["Se", 0.8514, 0.8887, 0.1201], ["W", 0.3514, 0.5556, 0.0494], ["Se", 0.0166, 0.2212, 0.9811], ["Se", 0.0179, 0.2228, 0.1201], ["W", 0.5182, 0.8914, 0.0511], ["Se", 0.184, 0.5557, 0.9802], ["Se", 0.1865, 0.5566, 0.1182], ["W", 0.5175, 0.3896, 0.0505], ["Se", 0.1835, 0.0551, 0.9809], ["Se", 0.184, 0.0557, 0.1198], ["W", 0.6856, 0.7225, 0.0509], ["Se", 0.3493, 0.3866, 0.9809], ["Se", 0.3506, 0.3899, 0.1194], ["W", 0.8509, 0.0555, 0.0509], ["Se", 0.5196, 0.7266, 0.9826], ["Se", 0.5176, 0.7223, 0.1196], ["W", 0.6855, 0.2226, 0.051], ["Se", 0.3517, 0.8898, 0.9809], ["Se", 0.3504, 0.8892, 0.1201], ["W", 0.8521, 0.5551, 0.0513], ["Se", 0.5174, 0.2218, 0.9823], ["Se", 0.5175, 0.2225, 0.1196], ["W", 0.0176, 0.8883, 0.0505], ["Se", 0.6872, 0.5558, 0.9819], ["Se", 0.6842, 0.555, 0.1204], ["W", 0.018, 0.3887, 0.0503], ["Se", 0.6852, 0.0568, 0.9814], ["Se", 0.6851, 0.0564, 0.1206], ["Hf", 0.1769, 0.7537, 0.3884], ["Hf", 0.9989, 0.6982, 0.8151], ["O", 0.1749, 0.7527, 0.7663], ["O", 0.8996, 0.0163, 0.5798], ["O", 0.8381, 0.9197, 0.4704], ["N", 0.4991, 0.2576, 0.6908], ["N", 0.6723, 0.8083, 0.6207], ["O", 0.1483, 0.343, 0.8545], ["O", 0.2785, 0.7405, 0.5809], ["O", 0.4852, 0.8984, 0.4482], ["O", 0.1426, 0.1985, 0.5434], ["N", 0.3269, 0.2299, 0.8252], ["N", 0.8388, 0.4199, 0.4284], ["N", 0.2082, 0.6715, 0.4623], ["O", 0.3338, 0.4716, 0.3228], ["Hf", 0.1858, 0.5711, 0.7542], ["N", 0.6525, 0.419, 0.3419], ["N", 0.8024, 0.159, 0.5295], ["Hf", 0.8299, 0.3693, 0.8242], ["O", 0.5329, 0.9347, 0.55], ["Hf", 0.3375, 0.406, 0.8378], ["O", 0.3277, 0.2505, 0.3583], ["Hf", 0.0292, 0.2323, 0.6724], ["O", 0.3286, 0.4473, 0.433], ["Hf", 0.3546, 0.6036, 0.378], ["Hf", 0.5488, 0.3192, 0.6025], ["Hf", 0.6866, 0.7312, 0.4534], ["O", 0.6822, 0.827, 0.747], ["N", 0.2369, 0.2761, 0.6742], ["Hf", 0.1666, 0.2852, 0.3846], ["Hf", 0.0305, 0.4675, 0.4587], ["Hf", 0.6585, 0.1837, 0.6882], ["N", 0.5148, 0.5466, 0.8763], ["O", 0.6014, 0.6098, 0.2811], ["O", 0.4484, 0.3232, 0.2379], ["Hf", 0.4774, 0.4205, 0.3063], ["Hf", 0.417, 0.4368, 0.7022], ["O", 0.3002, 0.0615, 0.75], ["Hf", 0.0079, 0.2094, 0.8054], ["Hf", 0.6693, 0.537, 0.8414], ["N", 0.9732, 0.6989, 0.4531], ["Hf", 0.3671, 0.1262, 0.4025], ["O", 0.0119, 0.615, 0.3434], ["O", 0.8538, 0.2128, 0.8359], ["N", 0.8251, 0.7381, 0.8182], ["O", 0.0342, 0.5215, 0.8095], ["Hf", 0.8757, 0.8838, 0.7532], ["N", 0.3602, 0.1336, 0.5961], ["O", 0.0075, 0.0359, 0.824], ["Hf", 0.4897, 0.2344, 0.7825], ["O", 0.0601, 0.3499, 0.7378], ["O", 0.3198, 0.194, 0.4745], ["O", 0.6881, 0.5562, 0.4426], ["O", 0.5472, 0.1914, 0.4497], ["O", 0.1031, 0.8511, 0.8651], ["O", 0.0737, 0.4887, 0.2381], ["Hf", 0.0022, 0.8965, 0.4291], ["O", 0.0078, 0.7271, 0.6029], ["Hf", 0.401, 0.9676, 0.6014], ["N", 0.8192, 0.1732, 0.6509], ["Hf", 0.097, 0.7372, 0.5265], ["Hf", 0.5436, 0.6109, 0.5871], ["Hf", 0.7959, 0.5243, 0.5016], ["N", 0.6296, 0.3186, 0.849], ["Hf", 0.2201, 0.0692, 0.536], ["O", 0.6968, 0.3545, 0.5431], ["O", 0.7064, 0.0995, 0.4088], ["O", 0.059, 0.8831, 0.7548], ["Hf", 0.7163, 0.0076, 0.599], ["O", 0.1375, 0.6084, 0.6794], ["Hf", 0.9557, 0.1159, 0.5022], ["O", 0.5878, 0.1455, 0.6058], ["N", 0.9735, 0.5139, 0.5349], ["Hf", 0.5317, 0.9295, 0.3623], ["N", 0.0441, 0.2551, 0.3205], ["O", 0.5424, 0.9494, 0.6648], ["O", 0.3596, 0.9885, 0.8322], ["Hf", 0.886, 0.8336, 0.5995], ["Hf", 0.6189, 0.082, 0.482], ["O", 0.9125, 0.6148, 0.7332], ["Hf", 0.2684, 0.1167, 0.6722], ["N", 0.8434, 0.7798, 0.3734], ["O", 0.4974, 0.0906, 0.3514], ["Hf", 0.1772, 0.0182, 0.82], ["O", 0.8684, 0.7772, 0.6808], ["Hf", 0.3888, 0.7456, 0.5101], ["N", 0.1955, 0.9409, 0.4014], ["O", 0.037, 0.9014, 0.521], ["O", 0.0535, 0.3745, 0.6113], ["Hf", 0.6954, 0.2651, 0.3762], ["O", 0.0917, 0.9707, 0.6381], ["O", 0.0674, 0.314, 0.4689], ["Hf", 0.7212, 0.4901, 0.7049], ["Hf", 0.3014, 0.3743, 0.5093], ["O", 0.4743, 0.4143, 0.5477], ["O", 0.3258, 0.491, 0.7657], ["N", 0.5734, 0.4605, 0.7668], ["Hf", 0.0624, 0.7676, 0.6849], ["N", 0.3398, 0.7671, 0.3497], ["O", 0.0633, 0.1052, 0.427], ["O", 0.5549, 0.7172, 0.509], ["O", 0.95, 0.0835, 0.7294], ["O", 0.7479, 0.3401, 0.7491], ["O", 0.656, 0.924, 0.3061], ["N", 0.5645, 0.729, 0.3888], ["O", 0.3905, 0.7509, 0.7479], ["O", 0.8167, 0.307, 0.3129], ["O", 0.5499, 0.0863, 0.7568], ["O", 0.2827, 0.9051, 0.6719], ["O", 0.8552, 0.5444, 0.862], ["Hf", 0.8565, 0.3306, 0.5841], ["N", 0.4069, 0.5922, 0.6562], ["Hf", 0.2296, 0.5572, 0.6153], ["O", 0.7622, 0.6698, 0.5456], ["Hf", 0.3682, 0.914, 0.7509], ["O", 0.7576, 0.3818, 0.6446], ["Hf", 0.5465, 0.7835, 0.6922], ["Hf", 0.691, 0.7762, 0.3233], ["O", 0.2834, 0.9261, 0.529], ["N", 0.3246, 0.5454, 0.5453], ["N", 0.5928, 0.5051, 0.646], ["O", 0.1338, 0.4731, 0.3815], ["Hf", 0.0118, 0.4178, 0.3117], ["Hf", 0.8398, 0.59, 0.3803], ["H", 0.3836, 0.2329, 0.2266], ["H", 0.161, 0.5232, 0.2211], ["H", 0.6852, 0.4112, 0.3028], ["H", 0.9828, 0.1676, 0.3001], ["H", 0.8398, 0.7915, 0.8544], ["H", 0.3676, 0.9523, 0.8671], ["H", 0.5192, 0.6132, 0.9053], ["H", 0.5933, 0.2789, 0.8874]]}, "definitions": "The barrier for holes is the channel's valence edge less the insulator's, and that for electrons is the insulator's conduction edge less the channel's. By our own rule, the glass's valence edge passes over one filled level for every 20 anions, which in oxides usually puts it 0.2 to 0.7 eV under the highest, and with nitrogen can put it further. Its conduction edge passes over up to as many empty levels that are spread over fewer than ten atoms.", "run_times": ["r²SCAN and HSE06 on the channel in our DFT code, 2 runs (3 to 12 atoms): 24 to 45 s each on 16 vCPUs (AMD EPYC, Intel Xeon).", "melt, quench and vibrations of the glass with PET-MAD, 6 runs (104 atoms): 945 to 2,884 s each on 4 vCPUs (AMD EPYC, Intel Xeon).", "r²SCAN relaxation of the glass in our DFT code, 6 runs (104 atoms): 218 to 362 s each on 16 vCPUs (AMD EPYC, Intel Xeon).", "levels of the glass in our DFT code, once with HSE06 and twice with dielectric-dependent PBE0, 6 runs (104 atoms): 527 to 971 s each on 16 vCPUs (AMD EPYC, Intel Xeon).", "melt and quench of the film with PET-MAD, 16 runs (132 atoms): 1,892 to 2,523 s each on 4 vCPUs (AMD EPYC).", "relaxation of the sheet on the film with PET-MAD and D3, 16 runs (168 atoms): 308 to 618 s each on 4 vCPUs (AMD EPYC, Intel Xeon).", "r²SCAN+rVV10 relaxation of the stack in our DFT code, 16 runs (168 atoms): 92 to 351 s each on 16 vCPUs (AMD EPYC, Intel Xeon)."]}